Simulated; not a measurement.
{"formula": "Zn2Si2SbAs3", "space_group": "C2", "property": "elastic stiffness", "method": {"name": "r²SCAN, from the stresses under strains of about 1% with the atoms relaxed, at 0 K", "program": "dft", "known_error": "In our tests of r²SCAN on semiconductors and insulators without moments, the bulk modulus was typically 6% from the measured one (167 crystals), and the shear modulus 4%, mostly too high (57)."}, "notes": ["The constants are the independent ones, in Voigt's notation, with x along a and y in the plane of a and b.", "The first three moduli are a polycrystal's, as Hill's means of Reuss's and Voigt's bounds, and they give the sound speeds and the Debye temperature. The hydrostatic bulk modulus is a single crystal's, in the limit of zero pressure. The minimum conductivity is Cahill's estimate of what vibrations alone would carry in the same solid fully disordered, at high temperature, and isn't the crystal's.", "An elastically stable crystal can still have unstable vibrations.", "The values leave out spin–orbit coupling."], "caution": "The crystal's structure or ground state is in some doubt; see the notes after the results.", "values": {"bulk_modulus_GPa": 70.8, "shear_modulus_GPa": 44.3, "young_modulus_GPa": 110, "poisson_ratio": 0.24, "elastically_stable": true, "elastic_constants_GPa": {"C11": 130, "C12": 50.0, "C13": 33.5, "C22": 112, "C23": 49.6, "C33": 128, "C44": 55.4, "C55": 39.7, "C66": 57.6, "C15": -14.6, "C25": 2.2, "C35": 12.2, "C46": 0.6}, "density_g_per_cm3": 4.84, "hydrostatic_bulk_modulus_GPa": 70.8, "bulk_modulus_bounds_GPa": [70.8, 70.8], "shear_modulus_bounds_GPa": [42.3, 46.4], "universal_anisotropy_index": 0.49, "bulk_over_shear_modulus": 1.6, "young_moduli_along_x_y_z_GPa": [99.6, 81.8, 101], "linear_compressibilities_along_x_y_z_per_TPa": [4.63, 4.74, 4.75], "longitudinal_sound_speed_km_per_s": 5.18, "transverse_sound_speed_km_per_s": 3.03, "mean_sound_speed_km_per_s": 3.36, "debye_temperature_K": 352, "minimum_lattice_thermal_conductivity_W_per_m_K": 0.78}, "structure": {"cell": {"a": 12.499, "b": 5.71, "c": 5.738, "beta": 116.67}, "sites": [["Zn", "4c", 0.1306, 0, 0.8673], ["Si", "4c", 0.1291, 0.5257, 0.3907], ["Sb", "2a", 0, 0.2703, 0], ["As", "2b", 0, 0.7552, 0.5], ["As", "4c", 0.2499, 0.2658, 0.7359]], "relaxed_in": "r²SCAN", "starting_structure": "a calculated one, made by putting other elements into a structure from the Materials Project or the Crystallography Open Database and relaxing it with the learned potential PET-OMat"}, "ground_state": {"method": "r²SCAN", "program": "dft", "energy_above_hull_meV_per_atom": 32, "magnetic_order": "none"}, "notes_on_the_results": {"notes": ["The remaining notes are on the crystal's structure and ground state.", "Without spin–orbit coupling, a narrow gap in r²SCAN of a compound of Sb, Te, Hg or Tl can be too wide as well as too narrow."]}, "run_times": {"this_property": ["r²SCAN relaxation in a fixed cell for the elastic constants, 7 runs (8 atoms, 96 k-points): from 20 s (4 steps) to 44 s (5 steps) on 16 vCPUs (AMD EPYC), summing to 3.5 min.", "r²SCAN relaxation in a fixed cell for the elastic constants (8 atoms, 96 k-points, 4 steps): 36 s on 4 vCPUs (AMD EPYC).", "Together these used 58 vCPU-minutes."]}}